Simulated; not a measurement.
{"formula": "Ti3N2", "space_group": "R-3c", "property": "band gap", "method": {"name": "HSE06, without phonons or spin–orbit coupling", "program": "dft", "known_error": "In our tests HSE06 closed several narrow gaps, of up to 0.3 eV, and an optical one of 0.75 eV. A zero can also be false where the real crystal has a lower symmetry."}, "notes": ["The calculation keeps the crystal's symmetry, so it could miss a gap that needs orbitals or charges to order, or atoms to pair."], "values": {"band_gap_eV": 0.0}, "structure": {"cell": {"a": 5.17, "c": 14.413}, "sites": [["Ti", "18e", 0.3233, 0, 0.25], ["N", "12c", 0, 0, 0.1595]], "relaxed_in": "r²SCAN", "starting_structure": "a calculated one from the Materials Project"}, "ground_state": {"method": "r²SCAN", "program": "dft", "energy_above_hull_meV_per_atom": 55, "band_gap_eV": 0.0, "magnetic_order": "none"}, "notes_on_the_results": {"notes": ["The remaining notes are on the crystal's structure and ground state.", "Another structure of this formula, one built by analogy with a form of Hf₃N₂, in space group R-3m, lies 45 meV per atom below the crystal."]}, "run_times": {"this_property": ["HSE06 single point with band energies (10 atoms, 196 k-points, bands at 8 k-points): 90 s on 16 vCPUs (AMD EPYC).", "HSE06 single point (10 atoms, 196 k-points): 19 s on 16 vCPUs (AMD EPYC).", "Together these used 29 vCPU-minutes."]}}